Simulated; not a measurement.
{"formula": "Gd2W2O9", "space_group": "P-1", "property": "band gap", "method": {"name": "HSE06, without phonons or spin–orbit coupling, but for the values that name the coupling", "program": "dft"}, "notes": ["That is with the moments along c, and is only an estimate, since a magnet's band edges may be other states in the two methods.", "Coordinates of k are in the reciprocal axes of the conventional cell.", "The remaining notes are on the crystal's structure and ground state.", "r²SCAN can choose the wrong magnetic order, or give one to a crystal that really has none."], "caution": "The crystal's structure or ground state is in some doubt; see the notes after the results.", "values": {"band_gap_eV": 4.48, "gap_type": "direct", "valence_top_at": "zone-boundary point k = (0, 0, 0.5)", "conduction_bottom_at": "zone-boundary point k = (0, 0, 0.5)", "least_direct_gap_eV": 4.48, "band_gap_with_spin_orbit_eV": 4.45}, "structure": {"cell": {"a": 6.753, "b": 7.064, "c": 7.338, "alpha": 71, "beta": 84.47, "gamma": 82.85}, "sites": [["Gd", "2i", 0.1161, 0.283, 0.3842], ["Gd", "2i", 0.3503, 0.7382, 0.8437], ["W", "2i", 0.2262, 0.2657, 0.945], ["W", "2i", 0.3421, 0.7939, 0.3635], ["O", "2i", 0.0017, 0.7591, 0.9049], ["O", "2i", 0.1399, 0.6444, 0.3722], ["O", "2i", 0.1706, 0.4888, 0.7476], ["O", "2i", 0.184, 0.9085, 0.5404], ["O", "2i", 0.2339, 0.0611, 0.8499], ["O", "2i", 0.3157, 0.4285, 0.0892], ["O", "2i", 0.3519, 0.0662, 0.2165], ["O", "2i", 0.4633, 0.3007, 0.4689], ["O", "2i", 0.4694, 0.738, 0.1432]], "relaxed_in": "r²SCAN", "starting_structure": "a calculated one from the Materials Project"}, "ground_state": {"method": "r²SCAN", "program": "dft", "energy_above_hull_meV_per_atom": 22, "band_gap_eV": 3.44, "band_gap_with_spin_orbit_eV": 3.41, "magnetic_order": "antiferromagnetic", "kind_of_order_is_decided_in_this_method": false}, "notes_on_the_results": {"notes": ["The valence bands are as high at a point near k = (0.06, −0.03, 0.37), to within 0.01 eV.", "The gap with spin–orbit coupling is HSE06's, less the 0.03 eV that the coupling takes from the gap in r²SCAN on this structure.", "The remaining notes are on the crystal's structure and ground state.", "The crystal lies 22 meV per atom above another structure of this formula, one from the Materials Project in space group P2_1/c.", "The magnetic order is undecided, since the lowest states are too close to rank with confidence."], "on_the_method": {"known_error": "In our tests on 35 oxides of early transition metals to which it gave over 4 eV, HSE06's gap was always wider than the measured one, mostly an edge of absorption, by 1.0 eV on average."}}, "run_times": {"this_property": ["HSE06 single point with band energies (26 atoms, 3×3×3 k-mesh, bands at 8 k-points, spin-polarised): 2.7 min on 16 vCPUs (AMD EPYC)."]}}